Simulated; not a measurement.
{"formula": "LaMgPtZn2", "space_group": "Imm2", "property": "plasma frequency and Fermi velocity", "method": {"name": "r²SCAN", "program": "The DFT code and BoltzTraP2 26.3.1", "known_error": "In our tests on 28 metals, its plasma frequencies missed the measured ones by 13% in the median and were mostly too high, most of all in the magnets Fe and FeSn, at 1.7 and 2.6 times the measured."}, "notes": ["BoltzTraP2 interpolated the bands from 331 irreducible k-points. The sums over the Fermi surface are at 300 K, without spin–orbit coupling. The plasma frequency is Drude's, unscreened. All electrons are taken to have one mean free path λ, which isn't calculated. Correlations that make electrons heavier are left out."], "structure": {"cell": {"a": 4.05, "b": 4.139, "c": 12.227}, "sites": [["La", "2a", 0, 0, 0], ["Mg", "2b", 0, 0.5, 0.2389], ["Pt", "2a", 0, 0, 0.5942], ["Zn", "2a", 0, 0, 0.382], ["Zn", "2b", 0, 0.5, 0.7409]], "relaxed_in": "r²SCAN", "starting_structure": "a calculated one from the Alexandria database"}, "values": {"plasma_frequency_eV": 5.16, "rms_fermi_velocity_1e5_m_per_s": 6.11, "resistivity_times_mean_free_path_1e-16_ohm_m2": 11.6, "lowest_plasma_frequency_eV": 4.68, "highest_plasma_frequency_eV": 5.39, "resistivity_times_mean_free_path_along_best_axis_1e-16_ohm_m2": 10.3, "resistivity_times_mean_free_path_along_worst_axis_1e-16_ohm_m2": 15.0}, "ground_state": {"method": "r²SCAN", "program": "dft", "energy_above_hull_meV_per_atom": 43, "magnetic_order": "none"}, "notes_on_the_results": {"notes": ["The plasma frequency is 5.39 eV along a, 5.38 along b and 4.68 along c, with a root mean square of 5.16. On their own k-mesh, these sums have 0.56 states per eV and atom at the Fermi level.", "The resistivity times λ is 10.3 × 10⁻¹⁶ Ω m² along b, 10.6 along a and 15.0 along c, with a harmonic mean of 11.6."]}, "run_times": {"this_property": ["r²SCAN single point with band energies, 3 runs (5 atoms, 480 k-points): from 24 s (bands at 143 k-points) to 27 s (bands at 320 k-points) on 4 vCPUs (AMD EPYC), summing to 77 s.", "BoltzTraP2, band interpolation and Boltzmann transport, 2 runs (5 atoms, 5 bands): 9 s (143 irreducible k-points) and 9 s (331 irreducible k-points) on 4 vCPUs (AMD EPYC).", "Together these used 6.3 vCPU-minutes."]}}